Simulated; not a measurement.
{"formula": "Ni2FeO2(BO3)", "space_group": "Pbam", "property": "surface energy and band edges", "of": {"face": "(0 0 1)", "termination": "half a plane of Ni3O4, with NiFe2O6B2 at 1.50 Å beneath it as cut"}, "method": {"name": "r²SCAN+U (U = 2.4 eV on Ni and 2.5 eV on Fe) on a slab, with HSE06 for the band edges that are marked so", "program": "dft", "known_error": "Magnets with a gap are untested, and on ten faces of other crystals ionisation energies were on average 0.8 eV too low in r²SCAN and 0.4 eV off in HSE06, and up to 1.7 and 1.1 too low. No slab in those tests had a U."}, "notes": ["The slab was started in the crystal's magnetic order, and no other was tried at the face.", "The band edges are the crystal's own, and leave out the face's states in the gap.", "The moments are sizes, for each element's outermost atoms, however deep those lie. Each is within a sphere whose radius is about 0.4 of its atom's shortest bond, so a change in that bond at the face changes the value by that alone.", "The cut leaves half of one plane on each side, and a face that ends in a whole plane can have very different values.", "The cut breaks 14.1 Ni–O (2.07 to 2.13 Å) and 7.1 Fe–O (1.97 to 2.06 Å) bonds per nm², for the two new faces together.", "With a U, the d or f electrons at a face may have several states, and no other was sought.", "The slab is bare and stoichiometric. A learned potential (PET-OMat) chose its cut and starting positions, from which r²SCAN+U relaxed it, with its middle held. A reconstruction may have been missed.", "The remaining notes are on the crystal's structure and ground state.", "In our tests on oxides, the gap in r²SCAN with a U missed measured ones by 0.5 eV on average, and was about as often too wide as too narrow.", "r²SCAN+U can choose the wrong magnetic order, or give one to a crystal that really has none."], "structure": {"cell": {"a": 9.234, "b": 12.253, "c": 3.001}, "sites": [["Ni", "2a", 0, 0, 0], ["Ni", "2d", 0, 0.5, 0.5], ["Ni", "4g", -0.0004, 0.2827, 0], ["Fe", "4h", 0.2385, 0.8857, 0.5], ["B", "4h", 0.2264, 0.14, 0.5], ["O", "4g", 0.1063, 0.8558, 0], ["O", "4g", 0.1168, 0.4235, 0], ["O", "4h", 0.1247, 0.641, 0.5], ["O", "4h", 0.1513, 0.2376, 0.5], ["O", "4h", 0.1502, 0.0426, 0.5]], "relaxed_in": "r²SCAN+U (U = 2.4 eV on Ni and 2.5 eV on Fe)", "starting_structure": "a measured one from the Crystallography Open Database", "slab": {"atoms": 216, "thickness_A": 18.0, "surface_cell": {"a": 9.23, "b": 12.25, "gamma": 90.0}}}, "values": {"surface_energy_J_per_m2": 1.22, "ionisation_energy_eV": 5.9, "electron_affinity_eV": 4.06, "ionisation_energy_hse06_eV": 6.53, "electron_affinity_hse06_eV": 3.76, "gap_at_face_eV": 1.64, "filled_surface_states_above_valence_top_eV": 0.2, "tensile_surface_stress_averaged_over_directions_N_per_m": 0.4, "outer_atoms_move_out_from_slab_middle_A": {"Ni": -0.19, "O": {"least": -0.16, "greatest": -0.03}}, "moment_within_spheres_of_topmost_atoms_μB": {"Ni": 1.6, "Fe": 3.79}, "their_moment_within_spheres_in_the_crystal_μB": {"Ni": 1.67, "Fe": 3.96}}, "ground_state": {"method": "r²SCAN+U", "program": "dft", "energy_above_hull_meV_per_atom": 0, "magnetic_order": "ferrimagnetic"}, "run_times": {"this_property": ["The learned potential PET-OMat, first guess at the structure, which DFT may not use (36 atoms): 13 s on 4 vCPUs (AMD EPYC).", "The learned potential PET-OMat, screening and relaxations of candidate slabs, 6 runs: from 9 s (at most 96 atoms) to 12 min (at most 200 atoms, 9 faces) on 16 vCPUs, summing to 23 min.", "r²SCAN+U single point, 6 runs (spin-polarised, cell with vacuum): from 37 s (144 atoms, 2 k-points) to 16 min (216 atoms, 9 k-points) on 16 vCPUs, summing to 40 min.", "r²SCAN+U single point (252 atoms, 25 k-points, spin-polarised, cell with vacuum): 26 min on 32 vCPUs (AMD EPYC).", "r²SCAN+U single point, 3 runs (36 atoms, spin-polarised): from 60 s (40 k-points) to 2.9 min (117 k-points) on 4 vCPUs, summing to 5.0 min.", "r²SCAN+U single point, 4 runs (spin-polarised): from 2.7 min (36 atoms, 650 k-points) to 6.5 min (180 atoms, 4 k-points, cell with vacuum) on 16 vCPUs (AMD EPYC), summing to 18 min.", "r²SCAN+U relaxation in a fixed cell, 2 runs (4 k-points, spin-polarised, cell with vacuum, 5 steps): 4.3 min (180 atoms) and 5.1 min (144 atoms) on 16 vCPUs (Intel Xeon 6975P-C).", "r²SCAN+U relaxation in a fixed cell (144 atoms, 4 k-points, spin-polarised, cell with vacuum, 8 steps): 21 s on one H100 GPU.", "r²SCAN+U relaxation in a fixed cell, 3 runs (spin-polarised, cell with vacuum, 5 steps): from 5.4 min (216 atoms, 4 k-points) to 9.2 min (252 atoms, 4 k-points) on 16 vCPUs (AMD EPYC), summing to 24 min.", "r²SCAN+U single point with band energies, 3 runs (spin-polarised, cell with vacuum): from 10 min (216 atoms, 6 k-points, bands at 12 k-points) to 21 min (252 atoms, 4 k-points, bands at 12 k-points) on 16 vCPUs (AMD EPYC), summing to 46 min.", "r²SCAN+U single point with band energies (36 atoms, 24 k-points, bands at 1 k-point, spin-polarised): 32 s on 4 vCPUs (AMD EPYC).", "HSE06 single point with band energies (36 atoms, 24 k-points, bands at 2 k-points, spin-polarised): 70 s on 16 vCPUs (AMD EPYC).", "HSE06 single point (144 atoms, 4 k-points, spin-polarised, cell with vacuum): 17 min on 32 vCPUs (Intel Xeon).", "HSE06 single point (144 atoms, 2 k-points, spin-polarised, cell with vacuum): 9.4 min on 16 vCPUs (AMD EPYC).", "Together these used 68 vCPU-hours and 21 s of an H100.", "These runs were for 4 cuts of its faces together."]}}